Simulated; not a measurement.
{"formula": "Sc4PdSnO", "space_group": "Cmcm", "property": "orbital make-up of the electronic states", "method": {"name": "r²SCAN, with Löwdin's projections of the states", "program": "our DFT code", "known_error": "In our tests on 61 crystals, our DFT code and VASP agreed within 0.05 eV on a centre and 1 point on a share nine times in ten, but another choice of orbitals often changes a share by 10 to 60% of itself, and typically moves a centre by 0.1 eV, or by 0.3 for an early metal's d and 0.7 for a metal's p."}, "notes": ["Our DFT code projects the states on free atoms' orbitals, made orthogonal by Löwdin's method, and our own script averages over energy, so counts and shares are approximate.", "A shell's centre is the mean energy of the middle 80% of its filled states, over all its element's atoms, and its marks are the means around their 10% and 90% points. Its count includes its share of the bonds, so a formally empty shell has one too.", "What a shell has below the lowest energy that is counted, as in the 2s bands of N, O and F, is left out, so its count can be short.", "Energies are from the Fermi level, and states are counted down to −12 eV, or −17 for Sn 5s. A shell may have gaps between its marks, so its centre is a mean and needn't be a level. Weight in a distant band can pull a mark far out, and the centre too.", "Densities of states are of both spins, and are converged to about 5%, except beside narrow peaks and in dips. Those at the Fermi level are averaged over about 0.1 eV, so beside a steep edge they take in its tail.", "The rest of the states lies in shells that aren't named, such as most elements' outer s, or in no orbital, as between the atoms. Most metals' empty p shells aren't projected on, so their neighbours' counts and shares take in part of that weight.", "The d shell of Sc is wide enough to take in part of the neighbours' states, so its weight in the filled states and at the Fermi level can be too high.", "These states are calculated without spin–orbit coupling, which would split Sn 5p."], "structure": {"cell": {"a": 6.102, "b": 14.399, "c": 6.099}, "sites": [["Sc", "4c", 0, 0.0625, 0.25], ["Sc", "4c", 0, 0.4107, 0.25], ["Sc", "8d", 0.25, 0.25, 0], ["Pd", "4c", 0, 0.8813, 0.25], ["Sn", "4c", 0, 0.6092, 0.25], ["O", "4c", 0, 0.2556, 0.25]], "relaxed_in": "r²SCAN", "starting_structure": "a calculated one from the Alexandria database"}, "values": {"filled_shells": {"Sc 3d": {"electrons_per_atom": 1.8, "centre_eV": -1.98, "lower_mark_eV": -6.1, "upper_mark_eV": -0.2}, "Pd 4d": {"electrons_per_atom": 9.3, "centre_eV": -3.34, "lower_mark_eV": -3.8, "upper_mark_eV": -2.8}, "Sn 5s": {"electrons_per_atom": 1.4, "centre_eV": -7.95, "lower_mark_eV": -8.4, "upper_mark_eV": -5.3}, "Sn 5p": {"electrons_per_atom": 3.5, "centre_eV": -2.37, "lower_mark_eV": -4.0, "upper_mark_eV": -1.4}, "O 2p": {"electrons_per_atom": 4.9, "centre_eV": -6.45, "lower_mark_eV": -7.1, "upper_mark_eV": -5.4}}, "states_at_the_fermi_level_per_eV_per_atom": 0.45, "mean_states_per_eV_per_atom_in_ranges_from_the_fermi_level": {"−1.5 to 0 eV": 0.43, "−0.3 to 0 eV": 0.67, "0 to 0.3 eV": 0.55, "0 to 1.5 eV": 0.81}, "shares_at_the_fermi_level_percent": {"Sc 3d": 77, "Pd 4d": 3, "Sn 5p": 3, "O 2p": 1, "the rest": 15}, "states_at_the_fermi_level_per_eV_per_atom_of_its_element": {"Sc 3d": 0.61, "Pd 4d": 0.11, "Sn 5s": 0.004, "Sn 5p": 0.099, "O 2p": 0.024}}, "ground_state": {"method": "r²SCAN", "program": "our DFT code", "energy_above_hull_meV_per_atom": 109, "magnetic_order": "none"}, "notes_on_the_results": {"notes": ["Within 1.5 eV of the Fermi level the density of states, per eV and atom and averaged over about 0.1 eV, is highest (1.43) at the upper end of that range. Within 1.5 eV of the Fermi level it is lowest (0.014) at −1.00 eV."]}, "run_times": {"this_property": ["Our DFT code, r²SCAN single point with density of states (14 atoms, 294 k-points, 1,584-point k-mesh for the density of states): 78 s on 16 vCPUs (Intel Xeon)."]}}